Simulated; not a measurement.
{"material": "amorphous SiO₂/largely crystalline HfO₂ with an oxide layer of 50% Ho and 50% Tl", "family": "dipole layers between amorphous silica and largely crystalline hafnia", "design": {"dopant": "Ho", "codopant": "Tl", "share": 50}, "added_cations_1e14_per_cm2": {"Ho": 3.63, "Tl": 3.63}, "method": "Learned potentials made this structure. NEP89 quenched the two films, and PET-MAD relaxed them, and then, with every mass set to 25 u, melted the middle of the stack at 5000 K, held it at 3200 K for 4.5 ps, cooled it to 1400 K in 9 ps and then to 100 K, and relaxed it. r²SCAN in our DFT code at 500 eV (PAW, Γ point, dipole correction) then relaxed it for up to 12 steps, towards 0.12 eV/Å. Atoms tagged 0 stayed where the potentials put them, and those tagged 2 moved as one body. The undoped stacks' and crystalline oxides' values were calculated beforehand in our DFT code, with the same PAW files. A threshold shift is the vacuum step of a blank, which is the same stack with a layer of HfO₂, less this stack's. The learned potential is poor for open 4f shells, so it melted Y in place of Ho, and only the DFT relaxation tells the two apart. There Ho is trivalent, with its 4f electrons held in the core, so their levels are left out of the gap.", "check_against_measurements": "This method missed its check: for six elements, differences between mean shifts were 0.32 V off, where 0.25 was allowed and predicting no change gives 0.44. That supports a large change's direction, and not its size. The other quantities are unchecked. No measured shift was compared for Ho. No measured shift was compared for Tl.", "limits": "There is no silicon channel, gate metal or fixed charge, and the layer was put at the interface by hand. The potentials have no explicit long-range electrostatics. PET-MAD's energies favour large dipoles more than r²SCAN's do, so it probably exaggerates differences between layers. The slab's free faces can set its gap. The melt's height is fixed by an assumed volume for each oxide, which the added thickness mostly repeats.", "note": "This is one small glass. Its step scatters from glass to glass by 0.6 to 1.2 V, depending on the layer, so only the mean of many is a prediction. A state's shares are as our DFT code divides it among the atoms, and another division would give other shares.", "caution": "Some of these results are doubtful; see the notes after them.", "zero_of_the_shifts": "The blank only adds HfO₂ to HfO₂, which should shift nothing, yet its vacuum step lies 0.26 ± 0.05 V from that of the stack with no layer, for an unknown cause. So the zero of these shifts is unsure by about that much, and those from the blank were mostly more negative than the measured ones.", "threshold_shift_of_all_cells_V": {"mean": -0.807, "standard_error": 0.076, "cells": 126, "mean_from_the_stack_with_no_layer": -0.536}, "r2SCAN": {"vacuum_step_hafnia_less_silica_eV": -0.807, "slab_gap_eV": 3.541, "highest_filled_state_shares": {"Si": 0.04, "O": 0.67, "Hf": 0.0, "Tl": 0.29, "Ho": 0.0}, "lowest_empty_state_shares": {"Si": 0.02, "O": 0.46, "Hf": 0.09, "Tl": 0.32, "Ho": 0.11}, "threshold_shift_V": -1.046, "largest_force_left_eV_per_angstrom": 0.1, "dopants": {"Ho": {"effective_coordination_number": 4.89, "oxygen_bond_angstrom": 2.234, "share_of_its_oxygens_on_Si": 0.52, "share_of_its_oxygens_on_Hf": 0.52}, "Tl": {"effective_coordination_number": 4.65, "oxygen_bond_angstrom": 2.702, "share_of_its_oxygens_on_Si": 0.82, "share_of_its_oxygens_on_Hf": 0.18}}, "Si_O_Si_bridges": 42, "oxygens_on_one_Si": 12, "O_O_bonds": 0}, "structure_from_the_learned_potentials": {"cell_angstrom": [10.5, 10.5, 29.0], "elements": "Si Si Si O O O O O Si O O O O O O O O O Si O Si O O O Si O O O O O Si O Si O O Si Si O Si Si Si O O O Si O O O Si O O Si O Si Si O O O O O O O O Si O O O Si Si O Si Si Hf O O Hf Hf O Hf O O O O O O Hf O Hf O Hf Hf O O Hf Hf O O O O Hf O O Hf O O O O Hf Hf Hf O Hf O O O O O Hf O O O O O Hf O Hf Hf O Hf O O O Hf O Hf O O O O O Hf O O O Tl O Ho O O Ho O Tl Ho O O O O Tl Ho Tl", "tags": "1010001100100101101101001010101101011000111101100110110100011001010110001221222122211212222212121222111211211122111121211121212211112222212111211111111111111111", "positions_angstrom": [[4.888, 8.199, 11.409], [5.356, 6.507, 5.849], [5.376, 1.867, 9.2], [4.18, 5.397, 5.688], [1.628, 4.806, 5.616], [1.114, 8.47, 7.783], [4.555, 2.979, 10.002], [6.034, 4.255, 11.824], [8.049, 5.33, 6.06], [6.78, 2.412, 8.513], [3.633, 5.73, 14.416], [6.089, 2.103, 5.996], [2.906, 4.525, 7.912], [3.376, 4.185, 12.197], [0.042, 10.028, 5.984], [0.588, 3.059, 9.959], [5.616, 7.214, 12.445], [6.75, 5.894, 5.255], [2.964, 5.597, 9.129], [5.218, 9.666, 12.045], [1.043, 8.726, 6.19], [5.376, 8.074, 9.844], [2.514, 9.02, 5.631], [9.442, 9.755, 8.317], [0.895, 1.504, 9.517], [4.476, 9.098, 7.535], [3.252, 7.94, 11.434], [7.927, 3.803, 6.569], [3.881, 0.014, 15.247], [8.487, 1.21, 6.766], [0.321, 4.577, 10.36], [10.371, 0.74, 10.718], [0.017, 8.71, 8.94], [0.022, 4.821, 11.928], [3.513, 2.834, 5.975], [3.037, 9.136, 15.376], [0.085, 9.838, 11.591], [0.571, 7.324, 5.53], [4.574, 1.642, 6.348], [4.758, 7.742, 8.369], [3.093, 4.391, 13.807], [9.39, 9.452, 12.563], [5.972, 0.837, 10.305], [4.685, 1.756, 12.523], [0.358, 5.767, 5.969], [2.331, 1.031, 9.883], [0.65, 8.902, 10.384], [5.62, 6.753, 7.431], [9.351, 6.058, 8.495], [1.555, 5.534, 9.94], [9.357, 4.936, 9.659], [4.083, 9.208, 5.954], [4.214, 5.419, 10.141], [0.452, 5.492, 13.356], [9.804, 0.37, 7.188], [9.55, 7.439, 9.246], [4.896, 7.964, 5.229], [0.142, 5.61, 7.59], [4.504, 1.344, 7.953], [7.037, 1.144, 12.81], [9.657, 5.704, 14.267], [0.369, 1.413, 7.893], [4.37, 0.25, 5.53], [4.608, 4.175, 11.097], [9.456, 5.36, 5.234], [1.376, 9.526, 12.663], [3.315, 7.041, 8.535], [2.27, 8.134, 12.691], [5.715, 0.699, 11.928], [8.207, 6.273, 7.381], [3.06, 4.377, 6.288], [7.349, 2.369, 6.977], [6.505, 7.333, 18.237], [9.912, 5.224, 23.714], [6.415, 8.031, 23.77], [8.297, 0.014, 19.564], [1.165, 9.182, 23.339], [9.914, 10.474, 23.715], [8.162, 3.932, 23.343], [6.032, 3.729, 18.798], [1.164, 7.712, 21.948], [1.162, 5.188, 21.756], [2.912, 5.224, 23.71], [0.687, 3.706, 18.561], [8.325, 1.37, 17.993], [2.914, 1.349, 22.24], [0.997, 0.975, 18.106], [8.165, 9.181, 23.343], [6.41, 2.782, 23.771], [6.412, 1.345, 22.245], [1.163, 3.932, 23.338], [8.161, 2.461, 21.957], [6.406, 0.734, 19.973], [2.914, 6.598, 22.24], [9.714, 7.458, 18.273], [4.672, 10.438, 21.757], [9.536, 7.602, 16.215], [2.914, 8.034, 23.765], [4.669, 5.189, 21.758], [4.664, 3.932, 23.34], [3.069, 4.023, 19.562], [3.009, 6.486, 20.074], [1.067, 10.357, 19.716], [8.164, 7.711, 21.954], [6.787, 5.163, 14.608], [8.543, 3.804, 16.501], [8.162, 5.185, 21.76], [3.206, 7.603, 18.275], [8.284, 5.856, 15.826], [3.987, 1.786, 15.982], [4.666, 7.713, 21.952], [9.911, 1.346, 22.243], [7.876, 8.754, 18.592], [4.205, 1.368, 17.979], [9.565, 0.602, 15.401], [6.26, 6.465, 20.087], [8.162, 10.436, 21.76], [7.112, 2.834, 17.465], [6.413, 5.222, 23.717], [9.896, 1.07, 20.204], [3.97, 3.214, 14.526], [1.294, 6.789, 18.087], [1.162, 10.438, 21.756], [2.338, 2.483, 18.539], [9.916, 8.034, 23.766], [4.54, 0.02, 19.534], [4.667, 9.182, 23.341], [1.161, 2.461, 21.949], [1.247, 5.32, 19.606], [3.778, 8.094, 16.36], [10.111, 9.145, 19.306], [10.09, 6.38, 20.026], [6.415, 6.596, 22.244], [4.664, 2.463, 21.951], [9.912, 6.597, 22.242], [6.414, 10.472, 23.719], [2.915, 10.475, 23.709], [2.253, 2.584, 16.522], [2.911, 2.784, 23.764], [8.219, 6.118, 17.929], [4.838, 5.042, 19.674], [5.093, 8.806, 18.687], [9.914, 2.784, 23.768], [2.721, 9.279, 19.26], [2.318, 1.637, 12.307], [2.827, 1.187, 20.137], [10.243, 2.102, 16.714], [6.744, 7.253, 16.19], [1.199, 6.946, 13.052], [6.123, 3.162, 13.712], [1.522, 9.361, 15.734], [7.208, 10.306, 14.911], [5.257, 6.942, 14.611], [4.679, 6.191, 18.009], [6.037, 2.203, 15.898], [1.472, 4.393, 14.007], [3.294, 8.392, 13.93], [8.36, 2.385, 10.967], [10.189, 9.176, 14.719], [7.82, 6.332, 11.813]]}, "structure_after_r2SCAN": {"cell_angstrom": [10.5, 10.5, 29.0], "elements": "Si Si Si O O O O O Si O O O O O O O O O Si O Si O O O Si O O O O O Si O Si O O Si Si O Si Si Si O O O Si O O O Si O O Si O Si Si O O O O O O O O Si O O O Si Si O Si Si Hf O O Hf Hf O Hf O O O O O O Hf O Hf O Hf Hf O O Hf Hf O O O O Hf O O Hf O O O O Hf Hf Hf O Hf O O O O O Hf O O O O O Hf O Hf Hf O Hf O O O Hf O Hf O O O O O Hf O O O Tl O Ho O O Ho O Tl Ho O O O O Tl Ho Tl", "tags": "1010001100100101101101001010101101011000111101100110110100011001010110001221222122211212222212121222111211211122111121211121212211112222212111211111111111111111", "positions_angstrom": [[4.943, 8.194, 11.377], [5.356, 6.507, 5.849], [5.379, 1.854, 9.197], [4.18, 5.397, 5.688], [1.628, 4.806, 5.616], [1.114, 8.47, 7.783], [4.552, 2.957, 10.004], [6.088, 4.225, 11.769], [8.049, 5.33, 6.06], [6.78, 2.412, 8.513], [3.682, 5.748, 14.445], [6.089, 2.103, 5.996], [2.906, 4.525, 7.912], [3.439, 4.207, 12.189], [0.042, 10.028, 5.984], [0.66, 3.059, 9.904], [5.629, 7.16, 12.393], [6.75, 5.894, 5.255], [2.984, 5.595, 9.125], [5.328, 9.635, 12.039], [1.043, 8.726, 6.19], [5.429, 8.071, 9.814], [2.514, 9.02, 5.631], [9.442, 9.755, 8.317], [0.941, 1.495, 9.495], [4.476, 9.098, 7.535], [3.304, 7.985, 11.344], [7.927, 3.803, 6.569], [3.997, 0.004, 15.095], [8.487, 1.21, 6.766], [0.36, 4.56, 10.326], [10.426, 0.744, 10.704], [0.017, 8.71, 8.94], [0.084, 4.739, 11.903], [3.513, 2.834, 5.975], [3.166, 9.124, 15.271], [0.12, 9.842, 11.581], [0.571, 7.324, 5.53], [4.574, 1.642, 6.348], [4.758, 7.742, 8.369], [3.186, 4.411, 13.806], [9.44, 9.474, 12.572], [5.986, 0.819, 10.281], [4.734, 1.724, 12.517], [0.358, 5.767, 5.969], [2.371, 0.996, 9.851], [0.662, 8.896, 10.378], [5.62, 6.753, 7.431], [9.351, 6.058, 8.495], [1.579, 5.544, 9.937], [9.385, 4.923, 9.647], [4.083, 9.208, 5.954], [4.256, 5.408, 10.109], [0.55, 5.458, 13.292], [9.804, 0.37, 7.188], [9.555, 7.438, 9.244], [4.896, 7.964, 5.229], [0.142, 5.61, 7.59], [4.504, 1.344, 7.953], [7.108, 1.172, 12.748], [9.753, 5.702, 14.184], [0.369, 1.413, 7.893], [4.37, 0.25, 5.53], [4.649, 4.172, 11.072], [9.456, 5.36, 5.234], [1.42, 9.504, 12.635], [3.315, 7.041, 8.535], [2.328, 8.119, 12.611], [5.774, 0.68, 11.91], [8.207, 6.273, 7.381], [3.06, 4.377, 6.288], [7.349, 2.369, 6.977], [6.648, 7.333, 18.123], [10.07, 5.196, 23.569], [6.573, 8.003, 23.624], [8.461, 0.001, 19.428], [1.324, 9.154, 23.194], [10.072, 10.446, 23.57], [8.321, 3.904, 23.198], [6.169, 3.719, 18.643], [1.322, 7.684, 21.803], [1.32, 5.16, 21.611], [3.071, 5.196, 23.565], [0.837, 3.702, 18.405], [8.502, 1.356, 17.857], [3.072, 1.32, 22.095], [1.122, 0.992, 17.981], [8.324, 9.153, 23.198], [6.569, 2.754, 23.625], [6.571, 1.317, 22.1], [1.321, 3.904, 23.193], [8.319, 2.433, 21.812], [6.563, 0.727, 19.822], [3.073, 6.57, 22.095], [9.861, 7.442, 18.157], [4.83, 10.41, 21.612], [9.669, 7.606, 16.103], [3.073, 8.006, 23.62], [4.827, 5.16, 21.613], [4.822, 3.904, 23.195], [3.216, 4.018, 19.403], [3.164, 6.479, 19.93], [1.219, 10.351, 19.571], [8.322, 7.683, 21.809], [6.872, 5.165, 14.489], [8.654, 3.786, 16.373], [8.321, 5.157, 21.615], [3.348, 7.592, 18.144], [8.389, 5.86, 15.728], [4.125, 1.754, 15.87], [4.824, 7.684, 21.807], [10.07, 1.318, 22.098], [8.035, 8.732, 18.478], [4.357, 1.35, 17.841], [9.74, 0.623, 15.302], [6.414, 6.439, 19.946], [8.321, 10.408, 21.615], [7.26, 2.791, 17.345], [6.571, 5.194, 23.572], [10.051, 1.054, 20.065], [4.116, 3.254, 14.48], [1.449, 6.769, 17.945], [1.32, 10.409, 21.611], [2.48, 2.472, 18.398], [10.075, 8.006, 23.621], [4.696, 0.01, 19.403], [4.826, 9.154, 23.196], [1.32, 2.433, 21.804], [1.402, 5.309, 19.459], [3.965, 8.11, 16.238], [10.275, 9.136, 19.154], [10.243, 6.357, 19.885], [6.573, 6.568, 22.099], [4.822, 2.435, 21.806], [10.071, 6.569, 22.097], [6.572, 10.444, 23.574], [3.073, 10.447, 23.564], [2.388, 2.557, 16.382], [3.07, 2.756, 23.619], [8.357, 6.101, 17.801], [4.986, 5.03, 19.525], [5.246, 8.793, 18.582], [10.072, 2.756, 23.622], [2.874, 9.281, 19.101], [2.358, 1.623, 12.3], [2.975, 1.182, 19.992], [10.395, 2.142, 16.606], [6.875, 7.259, 16.066], [1.296, 6.895, 12.932], [6.212, 3.148, 13.651], [1.662, 9.339, 15.686], [7.361, 10.303, 14.84], [5.344, 6.92, 14.553], [4.829, 6.184, 17.867], [6.181, 2.17, 15.775], [1.559, 4.376, 13.988], [3.366, 8.356, 13.835], [8.393, 2.37, 10.867], [10.325, 9.203, 14.68], [7.848, 6.265, 11.848]]}, "notes_on_the_results": {"known_limit": "Where our DFT code holds a lanthanide's 4f shell in the core, it uses pslibrary's PAW files with an added f projector. That projector was set by agreement with VASP, so a repeat in VASP isn't wholly independent. "}, "run_times": ["melt and quench of 2 cells with the learned potential PET-MAD, 64 runs (160 atoms): 2,707 to 10,926 s each on 4 vCPUs (AMD EPYC, Intel Xeon).", "r²SCAN relaxation in our DFT code, 126 runs (160 atoms): 123 to 1,698 s each on 16 vCPUs (AMD EPYC, Intel Xeon).", "HSE06 single point in our DFT code, 4 runs (160 atoms): 469 to 783 s each on 16 vCPUs (AMD EPYC, Intel Xeon)."]}